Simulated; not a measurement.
{"material": "amorphous In₅₆Al₁₈Sn₁₅Si₁₁ oxide", "family": "amorphous oxide semiconductors", "design": {"base": "In", "second": "Al", "second_percent": 18, "third": "Sn", "third_percent": 15, "fourth": "Si", "fourth_percent": 11}, "nominal_atomic_percent": {"Al": 6.84, "In": 21.29, "O": 61.98, "Si": 4.18, "Sn": 5.7}, "method": "One cell of this glass, which learned potentials quenched from the melt and DFT then relaxed. One cell's values scatter about the glass's. Springs kept the hot anions from pairing. So fast a quench leaves more disorder than a real glass has, and the composition may really crystallise or unmix. VASP then calculated the cells in r²SCAN+rVV10 at one k-point, without spin. A cell counts as relaxed if no force is over 0.15 eV/Å. A learned potential proposes how the ions follow a strain or a field, and directions in which it slides are pinned. That can leave one cell's modulus a fifth too high. The moduli are Voigt's averages, an upper bound. Neighbours are counted within 1.32 times the cation's usual distance to its three nearest anions, and their means are over the cations. The mean bond length averages each kind of bond's median. The formation energy is from the elements' crystals and molecules, whose runs had their own cutoff and k-meshes, with no correction. The electrons' responses are plain r²SCAN's. ε∞ is from our DFT code, by perturbation theory on a 3×3×3 mesh, with the cells as VASP had relaxed them. The ions' part of κ is VASP's, with Born charges from a finite field at one k-point. The spectrum is VASP's, of independent electrons on a 3×3×3 mesh, with the empty bands raised by HSE06's shift. Tauc's line is fitted where α is 30,000 to 200,000 per cm, and no gap is given where it ends well below the cells' lowest transitions. The index is at 633 nm, from our DFT code's ε∞, with that spectrum's dispersion.", "check_against_measurements": {"summary": "Against measurements on dense films and bulk glasses of oxides and oxynitrides, this method's mean error, and its root-mean-square error in a change, were: density 1% low and 5% (45 cases); Young's modulus 18% low and 21% (29 cases); index 1% high and 3% (34 cases); dielectric constant κ 3% low and 37% (76 cases); Tauc gap 13% low and 23% (31 cases, and 1 with no value). Over amorphous materials of all sorts, they were 1% high and 2% for 50 bond lengths, and 1% high and 13% for 53 coordination numbers. No formation energy or thermal conductivity was compared. Those cases had ε∞ from VASP's finite field at one k-point, so the index and κ with our DFT code's ε∞ haven't been compared with measurements.", "properties": {"density": {"bar": "met", "least_change_taken_as_resolved": "12%"}, "Young's modulus": {"bar": "missed, with an error in a change of 21% (23% among films), against a bar of 11% and 64% for predicting no change", "least_change_taken_as_resolved": "26%"}, "refractive index": {"bar": "missed, with an error in a change of 4.1% among films, against a bar of 3.5% and 19% for predicting no change", "least_change_taken_as_resolved": "7%"}, "dielectric constant κ": {"bar": "missed, with an error in a change of 37% (45% among films), against a bar of 15% and 90% for predicting no change", "least_change_taken_as_resolved": "57%"}, "mean bond length": {"bar": "missed, with an error in a change of 2.7% among films, against a bar of 2% and 22% for predicting no change", "least_change_taken_as_resolved": "4%"}, "mean coordination number": {"bar": "missed, with an error in a change of 13% (15% among films), against a bar of 10% and 69% for predicting no change", "least_change_taken_as_resolved": "17%"}}}, "atoms_in_the_cell": {"Al": 7, "In": 21, "O": 62, "Si": 4, "Sn": 6}, "density_g_per_cm3": 5.738, "youngs_modulus_gpa": 99.288, "mean_coordination": 5.237, "mean_bond_length_angstrom": 2.043, "formation_energy_ev_per_atom": -2.134, "static_dielectric_constant": 14.095, "refractive_index": 1.999, "bulk_modulus_gpa": 98.479, "shear_modulus_gpa": 37.271, "electronic_dielectric_constant": 3.836, "hse06_gap_between_levels_at_gamma_ev": 2.761, "failures": [], "structure_from_the_learned_potential": {"cubic_cell_side_angstrom": 10.878, "positions_angstrom": {"Al": [[4.582, 2.899, 8.475], [7.497, 3.573, 8.669], [1.673, 1.674, 8.275], [7.117, 2.729, 3.651], [4.28, 8.756, 3.427], [8.898, 1.122, 7.755], [9.355, 10.509, 0.513]], "In": [[4.86, 10.652, 0.869], [10.71, 0.83, 5.049], [5.997, 7.273, 1.53], [2.544, 1.878, 0.268], [5.89, 6.409, 8.12], [2.822, 5.867, 7.18], [2.526, 9.978, 6.111], [8.492, 5.057, 2.111], [0.31, 9.301, 8.818], [9.677, 8.022, 2.555], [0.406, 6.103, 10.295], [4.467, 1.429, 3.334], [4.115, 8.808, 8.805], [8.234, 9.468, 6.776], [3.379, 6.053, 10.749], [10.509, 7.109, 6.447], [5.837, 3.609, 0.662], [8.435, 6.557, 10.172], [5.139, 3.878, 5.901], [6.812, 7.443, 4.72], [5.606, 0.328, 6.33]], "O": [[6.162, 8.837, 3.089], [7.333, 0.43, 7.455], [8.81, 2.41, 8.997], [8.563, 7.594, 6.052], [0.808, 1.149, 9.767], [6.602, 5.716, 5.982], [7.346, 3.272, 1.959], [8.197, 10.424, 10.09], [1.125, 3.277, 0.698], [5.389, 3.537, 3.81], [10.127, 7.333, 8.974], [7.101, 8.42, 8.466], [4.266, 7.37, 7.257], [4.323, 4.94, 1.295], [6.386, 1.33, 4.614], [5.563, 9.962, 9.954], [6.159, 0.489, 2.262], [7.491, 5.333, 8.798], [7.185, 3.465, 6.907], [6.98, 5.578, 0.672], [4.933, 7.149, 9.984], [3.012, 2.856, 3.051], [0.931, 5.505, 6.513], [0.695, 2.962, 4.86], [6.536, 9.441, 5.462], [4.032, 8.728, 1.594], [8.524, 1.553, 3.333], [9.545, 1.45, 0.75], [9.972, 3.602, 2.372], [3.537, 4.995, 5.323], [4.679, 2.137, 6.892], [0.703, 3.187, 8.257], [7.343, 8.212, 0.169], [0.811, 8.889, 2.405], [8.001, 6.832, 3.105], [4.516, 4.616, 7.929], [0.227, 1.417, 2.879], [4.094, 10.251, 7.352], [6.032, 3.021, 9.506], [1.833, 5.258, 2.868], [3.165, 2.155, 9.135], [9.027, 10.328, 4.884], [9.304, 5.031, 6.536], [4.919, 6.737, 3.388], [2.325, 9.36, 9.656], [1.493, 0.816, 6.795], [4.059, 10.45, 4.288], [2.748, 8.18, 4.231], [2.136, 5.567, 9.21], [1.796, 7.172, 0.554], [9.754, 6.567, 1.042], [1.221, 8.428, 7.097], [9.818, 4.608, 10.234], [9.662, 2.046, 6.439], [4.538, 1.948, 0.902], [0.017, 7.585, 4.339], [9.835, 10.477, 7.784], [1.061, 10.063, 4.674], [8.804, 9.879, 2.09], [2.743, 0.05, 1.19], [10.8, 9.601, 0.03], [7.996, 4.065, 4.448]], "Si": [[7.073, 9.304, 9.847], [7.866, 4.613, 5.948], [9.68, 1.972, 2.304], [1.219, 8.614, 3.953]], "Sn": [[1.872, 9.176, 0.744], [3.763, 4.973, 3.317], [1.103, 3.421, 2.915], [7.432, 10.524, 3.63], [10.519, 2.774, 10.139], [10.844, 3.736, 6.498]]}}, "structure_relaxed_by_dft": {"cubic_cell_side_angstrom": 10.852, "positions_angstrom": {"Al": [[4.57, 2.902, 8.461], [7.487, 3.566, 8.664], [1.678, 1.661, 8.265], [7.107, 2.736, 3.636], [4.278, 8.725, 3.426], [8.877, 1.108, 7.734], [9.351, 10.487, 0.509]], "In": [[4.845, 10.631, 0.876], [10.682, 0.815, 5.035], [5.907, 7.253, 1.454], [2.528, 1.875, 0.288], [5.877, 6.387, 8.094], [2.8, 5.891, 7.144], [2.528, 9.937, 6.093], [8.483, 5.058, 2.073], [0.322, 9.269, 8.79], [9.655, 8.007, 2.546], [0.388, 6.074, 10.283], [4.456, 1.435, 3.328], [4.116, 8.793, 8.797], [8.204, 9.431, 6.747], [3.359, 5.994, 10.671], [10.472, 7.076, 6.459], [5.819, 3.61, 0.673], [8.403, 6.579, 10.127], [5.124, 3.868, 5.877], [6.801, 7.403, 4.684], [5.587, 0.331, 6.312]], "O": [[6.158, 8.82, 3.038], [7.311, 0.416, 7.44], [8.793, 2.396, 8.975], [8.525, 7.548, 6.048], [0.809, 1.138, 9.756], [6.575, 5.692, 5.973], [7.352, 3.263, 1.94], [8.201, 10.418, 10.053], [1.128, 3.306, 0.693], [5.387, 3.567, 3.777], [10.107, 7.309, 8.922], [7.094, 8.396, 8.458], [4.266, 7.369, 7.25], [4.321, 4.973, 1.3], [6.35, 1.35, 4.599], [5.555, 9.957, 9.932], [6.156, 0.514, 2.246], [7.481, 5.326, 8.772], [7.161, 3.447, 6.906], [6.954, 5.575, 0.657], [4.934, 7.129, 9.999], [3.002, 2.866, 3.052], [0.93, 5.479, 6.463], [0.699, 2.959, 4.844], [6.493, 9.404, 5.437], [4.009, 8.699, 1.587], [8.504, 1.545, 3.339], [9.528, 1.45, 0.746], [9.952, 3.6, 2.375], [3.526, 5.003, 5.315], [4.655, 2.14, 6.875], [0.692, 3.167, 8.245], [7.329, 8.219, 0.184], [0.821, 8.834, 2.407], [8.021, 6.795, 3.114], [4.494, 4.62, 7.927], [0.234, 1.41, 2.869], [4.09, 10.23, 7.343], [6.018, 3.02, 9.495], [1.815, 5.279, 2.875], [3.161, 2.152, 9.129], [8.99, 10.291, 4.871], [9.28, 5.007, 6.559], [4.911, 6.749, 3.393], [2.329, 9.348, 9.639], [1.503, 0.809, 6.778], [4.04, 10.417, 4.266], [2.751, 8.143, 4.24], [2.092, 5.546, 9.152], [1.807, 7.14, 0.528], [9.735, 6.57, 1.017], [1.265, 8.368, 7.089], [9.757, 4.585, 10.23], [9.637, 2.034, 6.418], [4.519, 1.96, 0.917], [0.007, 7.538, 4.351], [9.822, 10.441, 7.751], [1.04, 10.014, 4.675], [8.801, 9.871, 2.086], [2.727, 0.049, 1.201], [10.781, 9.56, 0.032], [7.992, 4.053, 4.451]], "Si": [[7.068, 9.304, 9.828], [7.847, 4.597, 5.952], [9.657, 1.966, 2.304], [1.213, 8.559, 3.96]], "Sn": [[1.877, 9.136, 0.748], [3.748, 4.996, 3.314], [1.1, 3.435, 2.91], [7.408, 10.49, 3.605], [10.495, 2.767, 10.118], [10.824, 3.719, 6.484]]}}, "run_times": ["r²SCAN response to a field in our DFT code, 4 runs (97 to 100 atoms): 27 to 31 s each on one H100."]}